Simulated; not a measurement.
{"formula": "TiRh3", "space_group": "Pm-3m", "property": "the elastic constants, and the bulk, shear and Young's moduli, in a hybrid", "method": {"name": "small strains in a hybrid, starting from the crystal as relaxed in r²SCANh", "program": "dft", "run_in": "r²SCANh", "as_run": ["The DFT code strained the relaxed crystal in r²SCANh. Its stresses are corrected for a coarse k-mesh by runs of r²SCAN. r²SCAN has next to no gap there, so that correction is rough. With unscreened exchange a metal's shear constants may be further off."], "in_general": "The crystal is strained slightly along each independent direction, in the hybrid that relaxed it and its own magnetic order. Each cell's atoms are relaxed on a coarse k-mesh, and r²SCAN's change of stress on a fine one corrects for that, except in a magnetic or correlated insulator, or where a strain nearly closes r²SCAN's gap. The moduli are Hill's means at 0 K. The DFT code relaxes the crystal and each strained cell's atoms, and gives the stresses. Our own scripts combine them and fit the constants.", "caveats": ["Those differ slightly, which adds to the error of any difference between the runs, and can by itself fail a check."]}, "caution": "Some of these results are doubtful; see the notes after them.", "structure": {"cell": {"a": 3.807}, "sites": [["Ti", "1a", 0, 0, 0], ["Rh", "3c", 0, 0.5, 0.5]], "relaxed_in": "r²SCANh", "starting_structure": "a measured one from the Crystallography Open Database"}, "values": {"bulk_modulus_in_GPa": 264, "shear_modulus_in_GPa": 153, "Young's_modulus_in_GPa": 386}, "notes_on_the_results": {"notes": ["The DFT code strained the relaxed crystal in r²SCANh. Its stresses are corrected for a coarse k-mesh by runs of r²SCAN. r²SCAN has next to no gap there, so that correction is rough. With unscreened exchange a metal's shear constants may be further off.", "Elastic constants in GPa (atoms relaxed under strains of about 2%): C₁₁ = 410, C₁₂ = 192, C₄₄ = 193.", "A polycrystal, by Hill's mean: bulk modulus 264 GPa, shear modulus 153 GPa, Young's modulus 386 GPa, Poisson's ratio 0.26.", "With 686 k-points on the coarse mesh in place of 500, the bulk and shear moduli are 264 and 152 GPa, and single strains' stiffnesses move by up to 2%.", "Held at the hybrid's lattice and not its own, and with its atoms relaxed, r²SCAN gives a bulk modulus of 266 GPa and a shear modulus of 145 GPa."], "on_the_method": {"caveats": ["With 686 k-points on the coarse mesh in place of 500, the bulk and shear moduli are 264 and 152 GPa, and single strains' stiffnesses move by up to 2%."]}}, "run_times": {"this_calculation": ["r²SCAN relaxation in a fixed cell for the elastic constants, 3 runs (4 atoms, 19×19×19 k-mesh, 1 step): 8 to 14 s each on 16 vCPUs, summing to 33 s.", "r²SCANh relaxation in a fixed cell for the elastic constants, 2 runs (4 atoms, 500 k-points, 1 step): 71 to 82 s each on 16 vCPUs.", "r²SCAN single point for the elastic constants, 4 runs (4 atoms): from 6 s (500 k-points) to 7 s (686 k-points) on 4 vCPUs (Intel Xeon), summing to 25 s.", "r²SCAN single point for the elastic constants, 2 runs (4 atoms, 19×19×19 k-mesh): 9 to 13 s each on 16 vCPUs (AMD EPYC).", "r²SCANh single point for the elastic constants, 2 runs (4 atoms, 686 k-points): 84 s to 1.8 min each on 16 vCPUs.", "Together these used 1.8 vCPU-hours."]}}